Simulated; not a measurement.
{"material": "amorphous P₀.₇Sc₀.₃O₂.₂ on GaN", "family": "amorphous insulators on GaN and silicon carbide", "design": {"channel": "GaN", "host": "P", "guest": "Sc", "share": 0.3, "nitrogen": 0}, "what": "one cell of amorphous P₀.₇Sc₀.₃O₂.₂", "formula": "Sc10O75P24", "method": "Quenched from the melt with the learned potential PET-MAD, which also gave the vibrations, and relaxed with its cell in r²SCAN (our DFT code). The gap with vibrations is from one snapshot, so its difference from the gap at rest is noisy. A gap is at Γ. It passes over one filled level for every 20 anions, and up to as many empty ones that are spread over fewer than ten atoms. The optical permittivity is from r²SCAN in VASP.", "check_against_measurements": {"summary": "Barriers for holes were compared with 18 photoemission values from three groups, mostly of simple oxides on GaN. A change of insulator within one group's values was 0.63 eV off, against 1.03 eV for predicting no change, but among the metal oxides alone it was hardly better than predicting no change. Barriers for electrons failed the same check (1.6 eV off, no better than no change), and oxynitrides, the interface's own dipole and the other properties are unchecked.", "properties": {"barrier for holes": {"bar": "missed, with an error in a change of 0.63 eV, where 0.5 was allowed and predicting no change gives 1.03", "least_change_taken_as_resolved": "0.65 eV"}}, "failed": {"barrier for electrons": "an error in a change of 1.63 eV, against a bar of 0.50 and 1.60 for predicting no change"}}, "known_limit": "Against 12 measured cases on GaN and SiC, ten of this method's conduction edges were within about 0.8 eV, as often high as low. MgO's was about 3 eV too low, and that of an oxide of Al and Ti 1.5 eV too high. So a change in the barrier for electrons between insulators was no better than predicting none.", "caveats": ["By our own rule, a cell is partly crystallised if its cations' strongest Bragg peak is over half a perfect crystal's. Glassy ones have 0.15 to 0.4 of it, and some lie between.", "The hybrid's gaps of these glasses can miss those of real films by about 2 eV either way. Silica's is 9.9 eV against a measured 8.9 (Afanas'ev and Stesmans, 2000), and MgO's barriers on GaN are 2.3 eV for holes and 0.1 for electrons, against a measured 1.2 and 2.8 (Supardan and colleagues, 2019)."], "quench_ps": 14.1, "partly_crystallised": false, "density_g_cm3": 2.378, "optical_permittivity_zz": 2.361, "gap_ev": {"r2scan": 5.245, "hse06": 6.707, "dielectric_dependent_pbe0": 9.53, "dielectric_dependent_pbe0_with_vibrations": 9.248}, "cations": {"P": {"anions_around": 4.0, "median_bond_angstrom": 1.515}, "Sc": {"anions_around": 5.7, "median_bond_angstrom": 2.091}}, "largest_force_left_ev_angstrom": 0.054, "structure_from_learned_potential": {"lattice_angstrom": [[11.844, 0.0, 0.0], [0.0, 11.844, 0.0], [0.0, 0.0, 11.844]], "sites_fractional": [["O", 0.9966, 0.3932, 0.0768], ["O", 0.5586, 0.0173, 0.4849], ["O", 0.7266, 0.7816, 0.0337], ["O", 0.2079, 0.8235, 0.0688], ["O", 0.544, 0.6825, 0.1167], ["O", 0.6945, 0.6674, 0.7369], ["O", 0.4041, 0.3252, 0.1988], ["O", 0.8863, 0.13, 0.7353], ["P", 0.5642, 0.1489, 0.8008], ["O", 0.6329, 0.0805, 0.2427], ["P", 0.4756, 0.6207, 0.0093], ["O", 0.7448, 0.0906, 0.0616], ["O", 0.3754, 0.1045, 0.5485], ["Sc", 0.9531, 0.6186, 0.8882], ["Sc", 0.611, 0.371, 0.6402], ["O", 0.7488, 0.269, 0.6542], ["P", 0.4811, 0.9818, 0.9508], ["O", 0.897, 0.9745, 0.9203], ["O", 0.996, 0.8934, 0.7555], ["O", 0.6719, 0.1062, 0.8465], ["P", 0.1265, 0.8182, 0.354], ["P", 0.4411, 0.6926, 0.3678], ["P", 0.3234, 0.2826, 0.2851], ["O", 0.1455, 0.723, 0.2717], ["O", 0.8221, 0.9594, 0.355], ["O", 0.0507, 0.2106, 0.1683], ["P", 0.8778, 0.8892, 0.8278], ["O", 0.4613, 0.5944, 0.4557], ["O", 0.5692, 0.7116, 0.3201], ["O", 0.8271, 0.423, 0.412], ["P", 0.3725, 0.2362, 0.52], ["O", 0.2944, 0.5058, 0.5474], ["O", 0.8281, 0.2145, 0.3656], ["O", 0.8374, 0.8206, 0.2091], ["Sc", 0.2487, 0.672, 0.1451], ["O", 0.0218, 0.1146, 0.3881], ["P", 0.8107, 0.7313, 0.1137], ["O", 0.1626, 0.7898, 0.4733], ["O", 0.7, 0.461, 0.7976], ["P", 0.4801, 0.0268, 0.5839], ["O", 0.246, 0.377, 0.3296], ["O", 0.0088, 0.3226, 0.3761], ["O", 0.5807, 0.5145, 0.2458], ["Sc", 0.7005, 0.0635, 0.4007], ["P", 0.404, 0.5675, 0.5784], ["P", 0.9097, 0.9057, 0.2796], ["P", 0.7528, 0.4205, 0.9192], ["O", 0.542, 0.8937, 0.8862], ["O", 0.0935, 0.7308, 0.8526], ["O", 0.5387, 0.0101, 0.0649], ["Sc", 0.1805, 0.4133, 0.4762], ["O", 0.4031, 0.7969, 0.4266], ["P", 0.1127, 0.8429, 0.7993], ["Sc", 0.6726, 0.7741, 0.864], ["O", 0.7101, 0.3401, 0.2438], ["O", 0.7371, 0.6475, 0.1976], ["O", 0.7788, 0.0862, 0.5513], ["O", 0.163, 0.3249, 0.0142], ["O", 0.3627, 0.6804, 0.0153], ["O", 0.8372, 0.5119, 0.9468], ["O", 0.6602, 0.4215, 0.0054], ["O", 0.9904, 0.2005, 0.9646], ["P", 0.6077, 0.6327, 0.2177], ["P", 0.0441, 0.2666, 0.0561], ["O", 0.1927, 0.0359, 0.0729], ["O", 0.0864, 0.5091, 0.9195], ["O", 0.5457, 0.2716, 0.786], ["O", 0.2509, 0.2701, 0.54], ["O", 0.4035, 0.2472, 0.3919], ["O", 0.5495, 0.6535, 0.9116], ["O", 0.9149, 0.6773, 0.0715], ["P", 0.2247, 0.9325, 0.009], ["Sc", 0.5572, 0.3794, 0.1309], ["O", 0.3701, 0.6525, 0.2707], ["O", 0.9641, 0.5145, 0.2743], ["O", 0.8814, 0.5664, 0.7354], ["O", 0.0238, 0.4923, 0.4825], ["O", 0.1601, 0.9326, 0.8919], ["O", 0.545, 0.0868, 0.6817], ["O", 0.9893, 0.8342, 0.3598], ["Sc", 0.8347, 0.1371, 0.9095], ["O", 0.1952, 0.8513, 0.7042], ["O", 0.6546, 0.3068, 0.4509], ["P", 0.9518, 0.2116, 0.4217], ["O", 0.1753, 0.5206, 0.1125], ["Sc", 0.1263, 0.0712, 0.2335], ["O", 0.8008, 0.305, 0.9005], ["O", 0.4634, 0.2914, 0.5844], ["O", 0.4251, 0.9222, 0.6264], ["O", 0.2602, 0.1752, 0.2601], ["O", 0.7196, 0.5047, 0.6016], ["P", 0.7421, 0.3303, 0.3639], ["P", 0.9554, 0.4549, 0.3807], ["Sc", 0.2992, 0.816, 0.5735], ["P", 0.6318, 0.1072, 0.1163], ["O", 0.934, 0.2287, 0.5507], ["P", 0.1108, 0.4512, 0.0285], ["O", 0.4885, 0.5015, 0.6429], ["O", 0.8683, 0.7663, 0.8692], ["O", 0.1771, 0.93, 0.3168], ["O", 0.572, 0.2145, 0.0857], ["O", 0.7686, 0.9035, 0.7638], ["O", 0.3568, 0.9439, 0.9743], ["P", 0.7558, 0.5576, 0.7121], ["O", 0.9773, 0.9785, 0.2029], ["O", 0.4621, 0.4984, 0.0415], ["P", 0.8284, 0.1728, 0.632], ["O", 0.4645, 0.0941, 0.8788], ["O", 0.3717, 0.6789, 0.6319]]}, "structure_after_r2scan": {"lattice_angstrom": [[11.325, -0.186, 0.003], [-0.186, 12.304, 0.027], [0.003, 0.027, 11.992]], "sites_fractional": [["O", 0.9839, 0.3895, 0.079], ["O", 0.5372, 0.0335, 0.4765], ["O", 0.7217, 0.7787, 0.0389], ["O", 0.2029, 0.8197, 0.0711], ["O", 0.5433, 0.6673, 0.1293], ["O", 0.6867, 0.662, 0.7428], ["O", 0.4358, 0.33, 0.2433], ["O", 0.8851, 0.1491, 0.7193], ["P", 0.563, 0.1432, 0.7938], ["O", 0.6402, 0.0784, 0.2256], ["P", 0.4711, 0.6097, 0.0235], ["O", 0.7554, 0.1228, 0.0501], ["O", 0.3691, 0.1164, 0.5846], ["Sc", 0.9506, 0.6305, 0.8982], ["Sc", 0.6053, 0.3764, 0.6567], ["O", 0.7423, 0.275, 0.6275], ["P", 0.4868, 0.9761, 0.9429], ["O", 0.8928, 0.9862, 0.9019], ["O", 0.998, 0.8893, 0.7533], ["O", 0.6768, 0.1158, 0.8442], ["P", 0.1292, 0.8408, 0.3565], ["P", 0.4419, 0.6761, 0.3771], ["P", 0.3298, 0.2796, 0.2983], ["O", 0.1451, 0.7426, 0.2834], ["O", 0.8039, 0.9576, 0.3526], ["O", 0.046, 0.2117, 0.161], ["P", 0.8734, 0.8927, 0.8225], ["O", 0.4576, 0.5826, 0.4661], ["O", 0.5758, 0.6883, 0.3296], ["O", 0.8126, 0.3925, 0.4052], ["P", 0.3694, 0.235, 0.5305], ["O", 0.2744, 0.5132, 0.5582], ["O", 0.8498, 0.2029, 0.3372], ["O", 0.8462, 0.8286, 0.2036], ["Sc", 0.2367, 0.6754, 0.16], ["O", 0.0538, 0.1315, 0.384], ["P", 0.8138, 0.7381, 0.1167], ["O", 0.166, 0.8203, 0.4759], ["O", 0.6977, 0.4616, 0.7971], ["P", 0.4748, 0.0339, 0.586], ["O", 0.2536, 0.3668, 0.3508], ["O", 0.017, 0.3312, 0.3666], ["O", 0.6025, 0.5025, 0.2438], ["Sc", 0.6868, 0.074, 0.3905], ["P", 0.3951, 0.5644, 0.5881], ["P", 0.9024, 0.9178, 0.282], ["P", 0.7571, 0.419, 0.9143], ["O", 0.5431, 0.8884, 0.8799], ["O", 0.0949, 0.7311, 0.8509], ["O", 0.5577, 0.0107, 0.0465], ["Sc", 0.1711, 0.4059, 0.4887], ["O", 0.412, 0.7795, 0.4334], ["P", 0.1163, 0.8403, 0.7994], ["Sc", 0.6678, 0.767, 0.8681], ["O", 0.7296, 0.3295, 0.2144], ["O", 0.748, 0.654, 0.2035], ["O", 0.7766, 0.0936, 0.5386], ["O", 0.168, 0.3472, 0.0286], ["O", 0.3525, 0.6624, 0.0328], ["O", 0.83, 0.5174, 0.9517], ["O", 0.656, 0.3971, 0.9917], ["O", 0.0085, 0.2128, 0.9553], ["P", 0.6164, 0.6204, 0.2246], ["P", 0.0469, 0.2748, 0.0555], ["O", 0.1915, 0.0262, 0.0701], ["O", 0.0832, 0.5232, 0.9404], ["O", 0.5322, 0.2585, 0.777], ["O", 0.2516, 0.2798, 0.5627], ["O", 0.3736, 0.2077, 0.4038], ["O", 0.544, 0.6483, 0.9252], ["O", 0.9211, 0.6874, 0.0714], ["P", 0.2232, 0.9248, 0.0117], ["Sc", 0.5626, 0.3713, 0.1293], ["O", 0.3631, 0.6398, 0.2829], ["O", 0.9479, 0.5183, 0.2885], ["O", 0.8841, 0.577, 0.7429], ["O", 0.0039, 0.4783, 0.4939], ["O", 0.1605, 0.9253, 0.8938], ["O", 0.5606, 0.0803, 0.6776], ["O", 0.9875, 0.8556, 0.3632], ["Sc", 0.847, 0.1505, 0.8956], ["O", 0.2052, 0.8481, 0.7083], ["O", 0.652, 0.2447, 0.3969], ["P", 0.9684, 0.216, 0.4069], ["O", 0.1554, 0.5269, 0.1383], ["Sc", 0.1325, 0.079, 0.2239], ["O", 0.8208, 0.3182, 0.8837], ["O", 0.4793, 0.2969, 0.5602], ["O", 0.4217, 0.9283, 0.6242], ["O", 0.265, 0.1944, 0.2314], ["O", 0.7186, 0.5084, 0.6064], ["P", 0.7488, 0.3, 0.332], ["P", 0.9429, 0.4483, 0.3858], ["Sc", 0.3067, 0.8099, 0.5761], ["P", 0.636, 0.1154, 0.1047], ["O", 0.9388, 0.2327, 0.5322], ["P", 0.1014, 0.461, 0.0455], ["O", 0.4739, 0.4937, 0.6538], ["O", 0.8645, 0.7775, 0.8764], ["O", 0.1849, 0.9447, 0.3093], ["O", 0.5562, 0.2088, 0.084], ["O", 0.7619, 0.8951, 0.7554], ["O", 0.3618, 0.9362, 0.9816], ["P", 0.7543, 0.5613, 0.7154], ["O", 0.9698, 0.9971, 0.2107], ["O", 0.4625, 0.4903, 0.0501], ["P", 0.8259, 0.1824, 0.6136], ["O", 0.4613, 0.0791, 0.8663], ["O", 0.3757, 0.6752, 0.6374]]}, "run_times": ["r²SCAN and HSE06 on the channel's crystal in our DFT code (4 atoms): 11 s on 16 vCPUs (Intel Xeon).", "melt, quench and vibrations of the glass with PET-MAD, 6 runs (109 atoms): 4,209 to 4,578 s each on 4 vCPUs (AMD EPYC).", "r²SCAN relaxation of the glass in our DFT code, 5 runs (109 atoms): 296 to 672 s each on 16 vCPUs (AMD EPYC, Intel Xeon).", "levels of the glass in our DFT code, once with HSE06 and twice with dielectric-dependent PBE0, 5 runs (109 atoms): 243 to 1,082 s each on 16 vCPUs (AMD EPYC, Intel Xeon).", "r²SCAN relaxation of the glass in our DFT code, with no result: 1,463 s on 16 vCPUs (AMD EPYC).", "melt and quench of the insulator on the channel with PET-MAD, 10 runs (292 atoms): 1,144 to 2,740 s each on 16 vCPUs (AMD EPYC).", "r²SCAN relaxation of the stack in our DFT code, 10 runs (382 atoms): 506 to 1,544 s each on 16 vCPUs (Intel Xeon)."]}